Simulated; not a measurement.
{"formula": "Co(H3PO4)2(H2PO4)2", "space_group": "P-1", "property": "electric field gradients and quadrupole couplings", "method": {"name": "r²SCAN+U+rVV10 (U = 2.3 eV on Co)", "program": "dft", "known_error": "In our tests on 74 crystals, none a known magnet or with a U, 83 quadrupole couplings lay typically 10% from the measured ones, but small ones can be far off, and in four salts with nearly degenerate d orbitals Fe's Mössbauer splittings were mostly 1.6 to 3 times too large."}, "notes": ["The gradients are for atoms at rest. Vzz is the tensor's principal value of largest size. A coupling is the size of eQVzz/h, for the isotope's tabulated quadrupole moment Q (Stone, IAEA, INDC(NDS)-0833, 2021). A site's number counts its element's sites in the structure's order.", "The gradients are those of the magnetic state, whose order, uneven filling of the orbitals or slight distortion can give a site a gradient or an asymmetry that the structure's symmetry forbids. Where it makes a site's atoms differ, the largest is given. An NQR line leaves out the hyperfine field of that order, which would split it.", "Our tests had no ²H. Where water or a CH₃, NH₃ or NH₄ group turns, a measured coupling is an average, and can be far smaller.", "The remaining notes are on the crystal's structure and ground state.", "In our tests on oxides, the gap in r²SCAN with a U missed measured ones by 0.5 eV on average, and was about as often too wide as too narrow.", "r²SCAN+U+rVV10 can choose the wrong magnetic order, or give one to a crystal that really has none."], "caution": "Some of these results are doubtful; see the notes after them.", "structure": {"cell": {"a": 5.249, "b": 7.114, "c": 7.97, "alpha": 100.24, "beta": 97.46, "gamma": 92.47}, "sites": [["Co", "1a", 0, 0, 0], ["H", "2i", 0.0135, 0.6343, 0.7596], ["H", "2i", 0.2288, 0.1338, 0.5762], ["H", "2i", 0.3473, 0.3206, 0.9622], ["H", "2i", 0.3659, 0.9095, 0.2643], ["H", "2i", 0.3999, 0.4199, 0.3597], ["P", "2i", 0.0494, 0.3262, 0.7506], ["P", "2i", 0.433, 0.828, 0.7705], ["O", "2i", 0.0965, 0.495, 0.2762], ["O", "2i", 0.106, 0.2333, 0.5667], ["O", "2i", 0.107, 0.8119, 0.1734], ["O", "2i", 0.1617, 0.8189, 0.8164], ["O", "2i", 0.3073, 0.3972, 0.8683], ["O", "2i", 0.3512, 0.1662, 0.0825], ["O", "2i", 0.4443, 0.6503, 0.6244], ["O", "2i", 0.467, 0.0108, 0.6875]], "relaxed_in": "r²SCAN+U+rVV10 (U = 2.3 eV on Co)", "starting_structure": "a calculated one from the Materials Project"}, "values": {"sites": {"Co": {"Vzz_1e21_V_per_m2": 8.91, "asymmetry": 0.99, "isotope": "59Co", "quadrupole_coupling_size_MHz": 90.5, "highest_NQR_line_MHz": 17.4}, "H1": {"Vzz_1e21_V_per_m2": 1.8, "asymmetry": 0.2, "isotope": "2H", "quadrupole_coupling_size_MHz": 0.124, "highest_NQR_line_MHz": 0.1}, "H2": {"Vzz_1e21_V_per_m2": 3.41, "asymmetry": 0.1, "isotope": "2H", "quadrupole_coupling_size_MHz": 0.235, "highest_NQR_line_MHz": 0.182}, "H3": {"Vzz_1e21_V_per_m2": 2.55, "asymmetry": 0.14, "isotope": "2H", "quadrupole_coupling_size_MHz": 0.176, "highest_NQR_line_MHz": 0.138}, "H4": {"Vzz_1e21_V_per_m2": 2.3, "asymmetry": 0.18, "isotope": "2H", "quadrupole_coupling_size_MHz": 0.159, "highest_NQR_line_MHz": 0.126}, "H5": {"Vzz_1e21_V_per_m2": 3.43, "asymmetry": 0.11, "isotope": "2H", "quadrupole_coupling_size_MHz": 0.237, "highest_NQR_line_MHz": 0.184}, "P1": {"Vzz_1e21_V_per_m2": -1.97, "asymmetry": 0.56}, "P2": {"Vzz_1e21_V_per_m2": -2.99, "asymmetry": 0.39}, "O1": {"Vzz_1e21_V_per_m2": 11.3, "asymmetry": 0.88, "isotope": "17O", "quadrupole_coupling_size_MHz": 6.99, "highest_NQR_line_MHz": 1.89}, "O2": {"Vzz_1e21_V_per_m2": 12.3, "asymmetry": 0.87, "isotope": "17O", "quadrupole_coupling_size_MHz": 7.59, "highest_NQR_line_MHz": 2.05}, "O3": {"Vzz_1e21_V_per_m2": 8.78, "asymmetry": 0.58, "isotope": "17O", "quadrupole_coupling_size_MHz": 5.43, "highest_NQR_line_MHz": 1.54}, "O4": {"Vzz_1e21_V_per_m2": 8.73, "asymmetry": 0.54, "isotope": "17O", "quadrupole_coupling_size_MHz": 5.4, "highest_NQR_line_MHz": 1.54}, "O5": {"Vzz_1e21_V_per_m2": 11.6, "asymmetry": 0.75, "isotope": "17O", "quadrupole_coupling_size_MHz": 7.16, "highest_NQR_line_MHz": 1.97}, "O6": {"Vzz_1e21_V_per_m2": 8.92, "asymmetry": 0.5, "isotope": "17O", "quadrupole_coupling_size_MHz": 5.52, "highest_NQR_line_MHz": 1.59}, "O7": {"Vzz_1e21_V_per_m2": 12.7, "asymmetry": 0.77, "isotope": "17O", "quadrupole_coupling_size_MHz": 7.86, "highest_NQR_line_MHz": 2.16}, "O8": {"Vzz_1e21_V_per_m2": 11.1, "asymmetry": 0.93, "isotope": "17O", "quadrupole_coupling_size_MHz": 6.86, "highest_NQR_line_MHz": 1.84}}}, "ground_state": {"method": "r²SCAN+U+rVV10", "program": "dft", "energy_above_hull_meV_per_atom": 0, "magnetic_order": "ferromagnetic", "kind_of_order_is_decided_in_this_method": false}, "notes_on_the_results": {"notes": ["By Löwdin's projections, Co's d orbitals hold 7.19 electrons, and dxy + dx²−y² − (dxz + dyz)/2 − dz² is +0.33, with z along the axis of Vzz. These counts move charge from anions to cations, so they compare only between sites with like neighbours, and to about 0.03 electron. A positive imbalance makes Vzz more positive, but uneven p orbitals, which aren't counted, often outweigh it.", "Where the asymmetry is near 1, Vzz's sign and axis say little.", "The remaining notes are on the crystal's structure and ground state.", "The magnetic order is undecided, since the lowest states are too close to rank with confidence.", "The electrons with a U may settle in several states, and this is the lowest that a search found in this cell."]}, "run_times": {"this_property": ["r²SCAN+U+rVV10 single point with electric field gradients (31 atoms, 150 k-points, spin-polarised): 89 s on 16 vCPUs (AMD EPYC).", "r²SCAN+U+rVV10 single point (31 atoms, 150 k-points, spin-polarised): 1.7 min on 16 vCPUs (AMD EPYC).", "Together these used 51 vCPU-minutes."]}}